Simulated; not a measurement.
{"formula": "ZrB2", "space_group": "P6/mmm", "property": "core-level binding energy in X-ray photoemission", "of": {"line": "Zr 3d5/2"}, "method": {"name": "HSE06 without the valence electrons' spin–orbit coupling, with a core electron lifted to the Fermi level on one atom in a supercell of 81 atoms, and the valence electrons relaxed (ΔSCF)", "program": "dft", "known_error": "In our tests without moments, this calculation in HSE06 put 15 measured lines of elements past Ti too low by 0.4 to 2.8 eV, so only differences between one element's crystals should be set against measurements."}, "notes": ["The energies are the calculation's own, with no measured line to set their scale. In the supercell, the DFT code's search for a lower state of the electrons was off. Satellites, vibrations and surfaces are left out."], "values": {"binding_energy_from_the_fermi_level_eV": 178.23, "counted_from": "the Fermi level"}, "structure": {"cell": {"a": 3.168, "c": 3.551}, "sites": [["Zr", "1a", 0, 0, 0], ["B", "2d", "1/3", "2/3", 0.5]], "relaxed_in": "r²SCAN", "starting_structure": "a measured one from the Crystallography Open Database"}, "measured": ["The measured binding energy of the core level of its Zr atoms is 178.9 eV, for the 3d5/2 line, counted from the Fermi level, by x-ray photoemission, on an epitaxial film (Magnuson et al., arXiv:1801.08663, 2018)."], "ground_state": {"method": "r²SCAN", "program": "dft", "energy_above_hull_meV_per_atom": 0, "magnetic_order": "none"}, "notes_on_the_results": {"notes": ["The same calculation in plain r²SCAN gives 179.55 eV. Part of that difference is the core's own, and alike in all of the element's crystals."]}, "run_times": {"this_property": ["HSE06 single point (3 atoms, 1,296 k-points): 21 s on 16 vCPUs (AMD EPYC).", "HSE06 ΔSCF core-level binding energy from a ground state and a spin-polarised core-hole run (81 atoms, 48 k-points): 18 min on 32 vCPUs (AMD EPYC).", "r²SCAN single point (3 atoms, 1,296 k-points): 4 s on 4 vCPUs (AMD EPYC).", "r²SCAN ΔSCF core-level binding energy from a ground state and a spin-polarised core-hole run (81 atoms, 48 k-points): 69 s on 16 vCPUs (AMD EPYC).", "Together these used 9.7 vCPU-hours."]}}